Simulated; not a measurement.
{"formula": "IrAu3Zn4", "space_group": "P4/mmm", "property": "Mössbauer parameters", "of": {"nucleus": "197Au"}, "method": {"name": "r²SCAN", "program": "dft", "known_error": "Those of linear gold(I) were 11 to 38% too small, and those of square-planar gold(III) up to 1.9 mm/s off, most of all where the measured one is near zero."}, "notes": ["Spin–orbit coupling is left out, which can move the gradients at and beside Ir and Au. In our tests it moved some heavy elements' by next to nothing, and Bi's in Bi₂Se₃ by over half."], "caution": "Some of these results are doubtful; see the notes after them.", "values": {"sites": {"Au1": {"isomer_shift_mm_per_s": null, "quadrupole_splitting_mm_per_s": 0.66, "Vzz_1e21_V_per_m2": 6.26, "asymmetry": 0, "Vzz_axis": "along c"}, "Au2": {"isomer_shift_mm_per_s": null, "quadrupole_splitting_mm_per_s": -0.68, "Vzz_1e21_V_per_m2": -6.42, "asymmetry": 0, "Vzz_axis": "along c (towards a neighbouring Ir)"}}}, "structure": {"cell": {"a": 3.089, "c": 12.617}, "sites": [["Ir", "1a", 0, 0, 0], ["Au", "1b", 0, 0, 0.5], ["Au", "2g", 0, 0, 0.2415], ["Zn", "2h", 0.5, 0.5, 0.1121], ["Zn", "2h", 0.5, 0.5, 0.3712]], "relaxed_in": "r²SCAN", "starting_structure": "a calculated one from the Alexandria database"}, "ground_state": {"method": "r²SCAN", "program": "dft", "energy_above_hull_meV_per_atom": 14, "magnetic_order": "none"}, "notes_on_the_results": {"notes": ["The parameters are for atoms at rest. Velocities are for the γ ray of 77.3 keV. The splitting has the sign of eQVzz, for the ground level's tabulated quadrupole moment Q of +547 mb (Stone, IAEA, INDC(NDS)-0833, 2021). A site's number counts its element's sites in the structure's order.", "At Au1 the isomer shift comes out as +2.07 mm/s.", "At Au1, a coarser mesh of k-points changes the quadrupole splitting by 0.06 mm/s.", "At Au2 the isomer shift comes out as +1.70 mm/s.", "By Löwdin's projections in the DFT code, Au1's d orbitals hold 9.79 electrons, and dxy + dx²−y² − (dxz + dyz)/2 − dz² is 0.00, with z along the axis of Vzz; Au2's d orbitals hold 9.78 electrons, and dxy + dx²−y² − (dxz + dyz)/2 − dz² is +0.01, with z along the axis of Vzz. These counts move charge from anions to cations, so they compare only between sites with like neighbours, and to about 0.03 electron. A positive imbalance makes Vzz more positive, but uneven p orbitals, which aren't counted, often outweigh it.", "The isomer shift is against a source in Pt, from the density at the nucleus by a straight line that is fitted to the measured shifts of 12 sites. It misses those by nearly a fifth of their range, so the shift isn't given as a value."]}, "run_times": {"this_property": ["r²SCAN single point with electric field gradients (8 atoms, 3,380 k-points): 1.9 min on 4 vCPUs (Intel Xeon).", "r²SCAN single point with electric field gradients on a coarser k-mesh as a check (8 atoms, 1,536 k-points): 32 s on 4 vCPUs (Intel Xeon).", "r²SCAN single point (8 atoms, 726 k-points): 19 s on 4 vCPUs (AMD EPYC).", "Together these used 11 vCPU-minutes."]}}